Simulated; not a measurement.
{"formula": "Sc2CoNi3", "space_group": "P6_3/mmc", "property": "magnetocrystalline anisotropy and orbital moments", "method": {"name": "r²SCAN with spin–orbit coupling, in the projected form, by second variation, summed by tetrahedra, without the spins' canting", "program": "dft", "known_error": "On 20 ferromagnetic metals in our tests, given their measured structures and orders, it had the measured easy direction for 16 and the anisotropy constant within a factor of two for 10, but another order can reverse its sign. r²SCAN has no unique form for spins that can tilt. On 60 random magnets with small cells, in the DFT code but with smearing, older PAW data and coarser k-meshes, the spin–orbit part in its multicollinear form, which we trust less, differed from the projected form's by a median of 21%, and had the other sign for 6."}, "notes": ["The anisotropy is for 0 K, and includes the dipolar energy. We haven't tested the orbital moments against measurements.", "The remaining notes are on the crystal's structure and ground state.", "r²SCAN puts the magnetic metals Cr, Fe and Co too low in energy beside many of their compounds, so one that has been made can seem unstable, most of all where that element is among its competing phases.", "r²SCAN can give a metal moments that are too large, or that the real one lacks, and can choose the wrong order."], "caution": "The crystal's structure or ground state is in some doubt; see the notes after the results.", "values": {"anisotropy_constant_MJ_per_m3": 0.56, "anisotropy_energy_meV_per_magnetic_atom": 0.28, "easy_axis": "c", "hard_axis": "a", "direction_is_clear_of_the_k_point_error": true, "orbital_moments_μB": {"spins along c": {"Sc": -0.002, "Co": 0.088, "Ni": 0.018}, "spins along [120]": {"Sc": -0.005, "Co": 0.073, "Ni": 0.017}}}, "structure": {"cell": {"a": 4.898, "c": 7.855}, "sites": [["Sc", "4f", "1/3", "2/3", 0.0615], ["Co", "2a", 0, 0, 0], ["Ni", "6h", 0.8327, 0.6654, 0.25]], "relaxed_in": "r²SCAN", "starting_structure": "a calculated one from the Alexandria database"}, "ground_state": {"method": "r²SCAN", "program": "dft", "energy_above_hull_meV_per_atom": 45, "magnetic_order": "antiferromagnetic"}, "notes_on_the_results": {"notes": ["In the calculated order, spins are parallel out to 3.93 Å, and opposed in 2/3 of the Co–Co pairs at 4.90 Å and in 2/3 at 6.28 Å. The real crystal's pattern can be another.", "Spin–orbit coupling is added to the collinear state by second variation. In r²SCAN the spin moments within atomic spheres are Sc ±0.09; Co ±1.70; Ni ±0.37 and ±0.09 μB. The magnetic atoms are taken to be those of Co.", "The easiest direction is c. Spins along [120] cost 0.283 meV per magnetic atom more, and along a, the hardest, 0.361. The barrier between the first two is K = 0.56 MJ/m³, to within about 0.02 from the k-points and how they are summed. The order has less symmetry than the crystal, and this is for the domain whose spins are reversed by the shortest step along [110] and kept by that along a.", "In meV per magnetic atom, the energy along [120] less that along c is made of +0.237 from spin–orbit coupling in second variation with smearing, +0.016 from removing the smearing and +0.030 from the dipolar fields between the atoms (without a sample's shape). Half the change in each element's spin–orbit energy is Sc +0.005, Co +0.168, Ni +0.062. That splits what two elements cause together equally between them, and would add up to the first part if second order were exact.", "Orbital moments are means over a site's atoms, projected on orthogonalised (Löwdin) atomic orbitals, in second variation, and positive where parallel to the atom's spin.", "The dipolar part is summed over the spin density of the run without spin–orbit coupling. It leaves out each atom's field on itself, taking an atom to be all the points that lie nearest to it. With touching spheres as the atoms, it would be +0.031 meV per magnetic atom, in place of +0.030.", "In its projected form, r²SCAN sees the spin density only along the direction that is being tested, so a tilt of the spins away from that direction has no exchange field. Symmetry lets the spins cant when they lie along some of these directions. The projected form leaves out the energy of that canting, which can exceed the whole anisotropy, and reverse its sign.", "The finest k-mesh has 1,024 points. The directions' energies are summed on it by tetrahedra, which have no smearing but converge more slowly with the k-mesh. The density, the spin and orbital moments and the elements' shares have a Gaussian smearing of 0.1 eV. The PAW data and the cutoff, of 561 eV, are the defaults of the DFT code.", "The remaining notes are on the crystal's structure and ground state.", "In its magnetic order, a distortion strains the crystal by up to 0.7% and shifts atoms by up to 0.05 Å, which is averaged out in the structure that is given."]}, "run_times": {"this_property": ["r²SCAN single point (24 atoms, 128 k-points, spin-polarised): 44 s on 16 vCPUs (Intel Xeon).", "NumPy and SciPy, dipolar sum over the spin density: 12 s on 16 vCPUs (Intel Xeon).", "r²SCAN single point with force-theorem magnetic anisotropy, continued from the converged state (24 atoms, 128 k-points, 1,024-point k-mesh for the non-self-consistent bands, spin-polarised): 7.5 min on 16 vCPUs (Intel Xeon).", "Together these used 2.3 vCPU-hours."]}}